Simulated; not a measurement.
{"material": "amorphous In₃₅Zn₂₇Sn₂₆Hf₁₂ oxide", "family": "amorphous oxide semiconductors", "design": {"base": "In", "second": "Zn", "second_percent": 27, "third": "Hf", "third_percent": 12, "fourth": "Sn", "fourth_percent": 26}, "nominal_atomic_percent": {"Hf": 4.7, "In": 13.7, "O": 60.86, "Sn": 10.18, "Zn": 10.57}, "method": "One cell of this glass, which learned potentials quenched from the melt and DFT then relaxed. One cell's values scatter about the glass's. Springs kept the hot anions from pairing. So fast a quench leaves more disorder than a real glass has, and the composition may really crystallise or unmix. VASP then calculated the cells in r²SCAN+rVV10 at one k-point, without spin. A cell counts as relaxed if no force is over 0.15 eV/Å. A learned potential proposes how the ions follow a strain or a field, and directions in which it slides are pinned. That can leave one cell's modulus a fifth too high. The moduli are Voigt's averages, an upper bound. Neighbours are counted within 1.32 times the cation's usual distance to its three nearest anions, and their means are over the cations. The mean bond length averages each kind of bond's median. The formation energy is from the elements' crystals and molecules, whose runs had their own cutoff and k-meshes, with no correction. The electrons' responses are plain r²SCAN's. ε∞ is from our DFT code, by perturbation theory on a 3×3×3 mesh, with the cells as VASP had relaxed them. The ions' part of κ is VASP's, with Born charges from a finite field at one k-point. The spectrum is VASP's, of independent electrons on a 3×3×3 mesh, with the empty bands raised by HSE06's shift. Tauc's line is fitted where α is 30,000 to 200,000 per cm, and no gap is given where it ends well below the cells' lowest transitions. The index is at 633 nm, from our DFT code's ε∞, with that spectrum's dispersion.", "check_against_measurements": {"summary": "Against measurements on dense films and bulk glasses of oxides and oxynitrides, this method's mean error, and its root-mean-square error in a change, were: density 1% low and 5% (45 cases); Young's modulus 18% low and 21% (29 cases); index 1% high and 3% (34 cases); dielectric constant κ 3% low and 37% (76 cases); Tauc gap 13% low and 23% (31 cases, and 1 with no value). Over amorphous materials of all sorts, they were 1% high and 2% for 50 bond lengths, and 1% high and 13% for 53 coordination numbers. No formation energy or thermal conductivity was compared. Those cases had ε∞ from VASP's finite field at one k-point, so the index and κ with our DFT code's ε∞ haven't been compared with measurements.", "properties": {"density": {"bar": "met", "least_change_taken_as_resolved": "12%"}, "Young's modulus": {"bar": "missed, with an error in a change of 21% (23% among films), against a bar of 11% and 64% for predicting no change", "least_change_taken_as_resolved": "26%"}, "refractive index": {"bar": "missed, with an error in a change of 4.1% among films, against a bar of 3.5% and 19% for predicting no change", "least_change_taken_as_resolved": "7%"}, "dielectric constant κ": {"bar": "missed, with an error in a change of 37% (45% among films), against a bar of 15% and 90% for predicting no change", "least_change_taken_as_resolved": "57%"}, "mean bond length": {"bar": "missed, with an error in a change of 2.7% among films, against a bar of 2% and 22% for predicting no change", "least_change_taken_as_resolved": "4%"}, "mean coordination number": {"bar": "missed, with an error in a change of 13% (15% among films), against a bar of 10% and 69% for predicting no change", "least_change_taken_as_resolved": "17%"}}}, "atoms_in_the_cell": {"Hf": 5, "In": 14, "O": 61, "Sn": 10, "Zn": 10}, "density_g_per_cm3": 7.12, "youngs_modulus_gpa": 101.602, "mean_coordination": 5.564, "mean_bond_length_angstrom": 2.091, "formation_energy_ev_per_atom": -2.023, "static_dielectric_constant": 20.071, "refractive_index": 2.149, "bulk_modulus_gpa": 106.328, "shear_modulus_gpa": 37.89, "electronic_dielectric_constant": 4.413, "hse06_gap_between_levels_at_gamma_ev": 2.608, "failures": [], "structure_from_the_learned_potential": {"cubic_cell_side_angstrom": 10.757, "positions_angstrom": {"Hf": [[8.337, 7.264, 6.968], [10.528, 9.065, 2.086], [2.286, 5.708, 2.965], [7.986, 3.394, 10.493], [10.343, 10.497, 9.947]], "In": [[5.281, 6.218, 0.948], [8.414, 7.349, 10.242], [0.042, 5.294, 7.706], [4.303, 9.895, 6.121], [9.324, 1.522, 2.394], [8.696, 4.463, 5.137], [10.235, 5.302, 1.493], [4.946, 9.436, 0.168], [1.306, 0.248, 7.189], [4.371, 1.394, 8.969], [8.294, 7.209, 3.394], [5.399, 8.587, 3.258], [7.416, 10.506, 8.205], [5.386, 7.313, 8.397]], "O": [[0.652, 9.582, 8.48], [0.199, 1.448, 8.606], [3.831, 8.346, 7.531], [1.074, 6.866, 1.806], [10.026, 10.616, 3.659], [3.313, 0.446, 7.466], [7.273, 2.009, 1.792], [8.708, 0.637, 6.778], [0.921, 4.621, 10.696], [0.813, 1.218, 0.354], [4.168, 4.962, 3.464], [9.494, 8.824, 6.196], [7.051, 5.971, 8.11], [8.605, 9.426, 9.641], [0.57, 9.075, 0.228], [7.334, 1.02, 4.358], [4.686, 5.379, 6.517], [6.274, 4.329, 0.953], [1.703, 9.968, 2.422], [7.435, 8.989, 4.11], [4.09, 8.024, 1.525], [8.569, 5.341, 0.126], [1.432, 6.903, 7.093], [9.697, 3.081, 0.961], [6.894, 8.572, 7.498], [3.345, 2.911, 10.092], [9.89, 6.203, 5.92], [4.769, 7.596, 4.996], [6.316, 2.962, 9.436], [0.883, 1.288, 5.519], [3.454, 5.136, 1.062], [1.871, 4.305, 8.205], [8.767, 5.19, 3.057], [9.565, 6.858, 8.522], [2.056, 6.855, 4.527], [9.515, 3.718, 8.964], [2.36, 3.895, 5.075], [4.713, 5.409, 9.28], [9.381, 10.552, 1.193], [2.66, 7.062, 9.837], [6.262, 6.675, 2.809], [7.481, 3.358, 6.844], [6.22, 10.14, 1.726], [10.273, 7.938, 3.768], [4.57, 10.292, 4.027], [4.875, 2.038, 4.442], [0.795, 4.448, 3.031], [6.173, 7.687, 10.385], [9.075, 7.72, 1.448], [1.736, 9.436, 5.65], [10.346, 3.681, 6.303], [7.434, 6.329, 5.335], [9.523, 2.733, 4.022], [4.753, 2.843, 7.244], [5.956, 0.368, 6.757], [5.93, 0.067, 9.681], [1.901, 1.9, 3.094], [3.323, 10.683, 10.615], [4.282, 1.772, 1.844], [8.581, 1.347, 9.888], [6.669, 3.955, 4.432]], "Sn": [[5.581, 5.734, 4.668], [0.658, 3.017, 4.581], [0.28, 2.857, 10.069], [5.779, 0.932, 2.986], [0.488, 7.784, 5.495], [6.271, 2.115, 5.818], [5.944, 4.321, 8.001], [2.773, 5.017, 9.895], [8.621, 10.3, 5.066], [2.455, 0.821, 1.437]], "Zn": [[3.247, 6.928, 6.127], [7.24, 3.994, 2.578], [3.149, 3.9, 6.774], [7.543, 0.183, 0.368], [1.931, 8.192, 8.49], [2.193, 8.005, 0.696], [9.423, 2.331, 7.461], [4.694, 3.288, 0.669], [3.495, 3.046, 3.666], [1.383, 10.732, 4.185]]}}, "structure_relaxed_by_dft": {"cubic_cell_side_angstrom": 10.743, "positions_angstrom": {"Hf": [[8.321, 7.255, 6.961], [10.526, 9.046, 2.088], [2.282, 5.703, 2.955], [7.973, 3.369, 10.49], [10.323, 10.494, 9.929]], "In": [[5.277, 6.204, 0.944], [8.396, 7.328, 10.229], [0.04, 5.281, 7.707], [4.301, 9.887, 6.117], [9.323, 1.523, 2.384], [8.692, 4.451, 5.125], [10.216, 5.313, 1.494], [4.937, 9.417, 0.156], [1.302, 0.256, 7.179], [4.379, 1.398, 8.949], [8.28, 7.199, 3.395], [5.381, 8.578, 3.252], [7.401, 10.478, 8.186], [5.359, 7.288, 8.376]], "O": [[0.64, 9.572, 8.467], [0.208, 1.451, 8.598], [3.82, 8.353, 7.531], [1.069, 6.873, 1.808], [10.027, 10.598, 3.653], [3.31, 0.459, 7.45], [7.268, 2.013, 1.787], [8.705, 0.632, 6.775], [0.911, 4.626, 10.673], [0.803, 1.214, 0.357], [4.164, 4.966, 3.465], [9.478, 8.816, 6.192], [7.051, 5.967, 8.112], [8.575, 9.413, 9.638], [0.573, 9.066, 0.222], [7.324, 1.016, 4.355], [4.69, 5.396, 6.532], [6.264, 4.316, 0.939], [1.716, 9.944, 2.418], [7.419, 8.981, 4.111], [4.085, 8.007, 1.527], [8.548, 5.322, 0.128], [1.424, 6.888, 7.093], [9.69, 3.085, 0.968], [6.86, 8.559, 7.467], [3.336, 2.9, 10.073], [9.869, 6.195, 5.913], [4.763, 7.597, 4.998], [6.322, 2.933, 9.408], [0.902, 1.288, 5.501], [3.442, 5.121, 1.072], [1.878, 4.308, 8.19], [8.748, 5.18, 3.057], [9.557, 6.85, 8.513], [2.053, 6.859, 4.515], [9.492, 3.718, 8.95], [2.357, 3.91, 5.064], [4.717, 5.384, 9.28], [9.369, 10.525, 1.197], [2.684, 7.052, 9.82], [6.252, 6.665, 2.808], [7.485, 3.355, 6.83], [6.201, 10.111, 1.724], [10.257, 7.924, 3.77], [4.556, 10.284, 4.026], [4.867, 2.034, 4.424], [0.777, 4.452, 3.033], [6.151, 7.676, 10.361], [9.075, 7.694, 1.443], [1.736, 9.424, 5.655], [10.347, 3.673, 6.297], [7.423, 6.32, 5.338], [9.505, 2.719, 4.027], [4.754, 2.849, 7.221], [5.948, 0.383, 6.755], [5.927, 0.067, 9.669], [1.897, 1.913, 3.069], [3.318, 10.662, 10.589], [4.28, 1.746, 1.825], [8.6, 1.344, 9.89], [6.648, 3.951, 4.438]], "Sn": [[5.57, 5.734, 4.674], [0.66, 3.014, 4.573], [0.265, 2.856, 10.062], [5.778, 0.928, 2.974], [0.488, 7.774, 5.496], [6.263, 2.121, 5.801], [5.95, 4.312, 7.994], [2.77, 5.006, 9.885], [8.618, 10.29, 5.055], [2.449, 0.815, 1.424]], "Zn": [[3.231, 6.934, 6.121], [7.216, 3.996, 2.579], [3.145, 3.908, 6.762], [7.544, 0.14, 0.362], [1.925, 8.187, 8.487], [2.195, 8.009, 0.688], [9.397, 2.332, 7.451], [4.669, 3.285, 0.686], [3.493, 3.048, 3.656], [1.419, 10.718, 4.177]]}}, "run_times": ["r²SCAN response to a field in our DFT code, 4 runs (100 to 102 atoms): 33 to 39 s each on one H100."]}